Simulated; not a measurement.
{"formula": "ZnInAlTe2Se2", "space_group": "P1", "property": "piezoelectric response", "method": {"name": "r²SCAN+rVV10, from the Berry phases and stresses of strained cells, the Born charges and the vibrations at Γ, at 0 K, with the response to a field in r²SCAN", "program": "dft", "known_error": "In our tests of r²SCAN on three crystals like wurtzite, d₃₃ was 2 to 20% from the measured one, and a soft crystal's coefficients, or those whose electrons' and atoms' parts largely cancel, can be much further off."}, "notes": ["The coefficients are the independent ones of one domain, in Voigt's notation, with x along a and y in the plane of a and b. e is for a held strain, and d for a free crystal. Both change sign in the inverted crystal.", "The values leave out spin–orbit coupling.", "The remaining notes are on the crystal's structure and ground state.", "The gap in r²SCAN+rVV10 is typically 20 to 30% too narrow, by our tests.", "With spin–orbit coupling a gap in r²SCAN+rVV10 is usually too narrow, so it needn't be nearer the real one than the gap without."], "caution": "Some of these results are doubtful; see the notes after them.", "structure": {"cell": {"a": 5.735, "b": 5.843, "c": 7.154, "alpha": 112.98, "beta": 113.24, "gamma": 90.08}, "sites": [["Zn", "1a", 0, 0, 0], ["In", "1a", 0.2698, 0.7639, 0.4976], ["Al", "1a", 0.4985, 0.5338, 0.9952], ["Te", "1a", 0.0924, 0.167, 0.7368], ["Te", "1a", 0.8464, 0.37, 0.2586], ["Se", "1a", 0.3969, 0.8993, 0.2369], ["Se", "1a", 0.6493, 0.6235, 0.7569]], "relaxed_in": "r²SCAN+rVV10", "starting_structure": "a calculated one from the Open Quantum Materials Database"}, "values": {"largest_longitudinal_e_C_per_m2": 0.18, "largest_longitudinal_d_pC_per_N": 2.9, "largest_shear_d_pC_per_N": 5.2, "size_of_hydrostatic_d_pC_per_N": 0.4, "largest_longitudinal_g_mV_m_per_N": 32.4, "largest_thickness_coupling_k2_percent": 0.4, "largest_shear_thickness_coupling_k2_percent": 0.8, "largest_clamped_film_e31f_C_per_m2": 0.14, "largest_harvesting_figure_GPa": 0.19, "e_C_per_m2": {"e11": 0.04, "e12": 0.02, "e13": 0.0, "e14": -0.11, "e15": 0.02, "e16": 0.0, "e21": 0.01, "e22": 0.03, "e23": 0.02, "e24": -0.02, "e25": -0.12, "e26": 0.02, "e31": 0.0, "e32": -0.01, "e33": 0.0, "e34": 0.01, "e35": 0.01, "e36": -0.13}, "d_pC_per_N": {"d11": 1.8, "d12": -0.5, "d13": -1.1, "d14": -4.2, "d15": 0.6, "d16": 0.2, "d21": -0.3, "d22": 0.5, "d23": 0.2, "d24": -0.5, "d25": -4.4, "d26": 0.7, "d31": -0.2, "d32": 0.1, "d33": 0.1, "d34": 0.6, "d35": 0.6, "d36": -3.9}}, "ground_state": {"method": "r²SCAN+rVV10", "program": "dft", "energy_above_hull_meV_per_atom": 53, "magnetic_order": "none"}, "notes_on_the_results": {"notes": ["Elastic constants, with the atoms free and no field: C₁₁ = 53.8, C₁₂ = 33.9, C₁₃ = 28.6, C₂₂ = 58.0, C₂₃ = 28.1, C₃₃ = 56.8, C₄₄ = 28.5, C₅₅ = 27.6 and C₆₆ = 33.8 GPa, among others.", "The longitudinal e is largest in size along (x, y, z) = (−0.55, −0.62, 0.56), at −0.18 C/m². Of that, +0.56 comes from the electrons with the atoms held, and −0.74 from the atoms' shifts.", "A plate's most nearly longitudinal thickness vibration has a coupling k² of up to 0.4%, with the plate's normal along (x, y, z) = (−0.59, −0.59, 0.54). Along it, the static permittivity with the cell held is 10.0, and the stiffness against stretching is 84 GPa. A shear thickness vibration's k² is up to 0.8%, with the normal along (x, y, z) = (0.06, −0.70, 0.71). Its motion is along (x, y, z) = (1.00, 0.03, −0.07), with an e of 0.14 C/m² in size and a stiffness at zero field of 29.8 GPa. The static permittivity along that normal is 10.3.", "In a film that its substrate holds in the plane, the transverse coefficient e₃₁,f, which is the charge on its faces for a stretch in the plane, is up to 0.14 C/m² in size, with the film's normal along (x, y, z) = (−0.02, 0.00, 1.00). With that normal, e₃₁,f is −0.14 C/m² for a stretch along (x, y, z) = (0.70, 0.71, 0.02), against +0.13 for one across that. Of the −0.14, +0.51 comes from the electrons with the atoms held, and −0.65 from the atoms' shifts. The harvesting figure e₃₁,f²/ε is up to 0.19 GPa, with the normal along (x, y, z) = (−0.03, 0.00, 1.00), where the film's relative permittivity is 10.7.", "In size, the largest longitudinal d is 2.9 pC/N, along (x, y, z) = (−0.60, −0.60, 0.53). The largest voltage coefficient g of a plate with electrodes on its faces, which is d over the free crystal's permittivity, both along its normal, is 32.4 mV m/N, along (x, y, z) = (−0.60, −0.60, 0.52). The largest shear coefficient of any cut is 5.2 pC/N in size, with the field along (x, y, z) = (−0.80, 0.58, 0.16), and the shear in a plane that contains the field. The hydrostatic coefficient, which is the polarisation that an equal pressure on all sides gives, is 0.4 pC/N in size.", "The electrons' and the atoms' parts largely cancel, so e and the figures that follow from it are rough."]}, "run_times": {"this_property": ["r²SCAN+rVV10 finite-difference Γ-point phonons with their ground state (7 atoms, 96 k-points): 2.6 min on 16 vCPUs (Intel Xeon).", "r²SCAN DFPT permittivity and Born charges with their ground state (7 atoms, 96 k-points, 294-point k-mesh for the density and further k-points of its own for the field's response): 2.1 min on 16 vCPUs (Intel Xeon).", "r²SCAN+rVV10 single point with Berry-phase polarisation, 13 runs (7 atoms, 180 k-points): 14 to 32 s each on 16 vCPUs, summing to 4.7 min.", "Together these used 2.5 vCPU-hours."]}}